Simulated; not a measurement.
{"formula": "Cs", "space_group": "Fm-3m", "property": "sound speeds, the Debye temperature, and rough estimates of the thermal conductivity", "method": {"name": "Christoffel's equation for sound, starting from the crystal as relaxed in MS2", "program": "VASP 6.6.1", "in_general": "The elastic constants, from strained cells in the ground state's own method, give the speeds and the Debye temperature. Cahill's model gives the conductivity of a glass, and Slack's formula a rough one for the crystal, with no scattering calculated and the anharmonicity guessed from Poisson's ratio. In our test on 51 measured crystals, with r²SCAN's elastic constants, Slack's was typically off by a factor of 2.6, either way. The ground state's own program gives the stresses. Our own scripts fit the elastic constants to them, and apply the published formulas."}, "caution": "Some of these results are doubtful; see the notes after them.", "structure": {"cell": {"a": 7.848}, "sites": [["Cs", "4a", 0, 0, 0]], "relaxed_in": "MS2", "starting_structure": "a calculated one from the Materials Project"}, "values": {"longitudinal_sound_speed_of_a_polycrystal_in_km/s": null, "shear_sound_speed_of_a_polycrystal_in_km/s": null, "Debye_mean_of_the_sound_speeds_in_km/s": null, "highest_sound_speed_in_any_direction_in_km/s": null, "lowest_sound_speed_in_any_direction_in_km/s": null, "acoustic_impedance_of_a_polycrystal_in_MRayl": null, "Debye_temperature_from_the_elastic_constants_in_K": null, "least_lattice_thermal_conductivity_at_300_K_by_Cahill's_model_in_W/(m_K)": null, "lattice_thermal_conductivity_at_300_K_by_Slack's_formula_in_W/(m_K)": null}, "notes_on_the_results": {"notes": ["Sound, from the elastic constants by VASP's MS2: there are no speeds to give.", "Elastic constants in GPa (atoms relaxed under strains of about 2%): C₁₁ = 2.2, C₁₂ = 1.8, C₄₄ = 1.3.", "Hill's mean would give a bulk modulus of 1.9 GPa and a shear modulus of 0.6 GPa. Those may be far off, and don't count as results, since a strain in the proportions ε₁ = ε₂ = −0.5, ε₃ = 1 costs too little to tell whether the crystal is mechanically stable."]}, "run_times": {"this_calculation": ["The learned potential PET-OMat, finite-difference Hessian to precondition DFT's relaxation, 2 runs (1 atom): 1 s each on 4 vCPUs (AMD EPYC).", "VASP, MS2 relaxation in a fixed cell for the elastic constants, 2 runs (1 atom, 15×15×15 k-mesh, 1 step): 95 s to 2.1 min each on 16 vCPUs.", "Together these used 59 vCPU-minutes."]}}